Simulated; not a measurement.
{"formula": "C2H4N4S", "space_group": "P2_1/c", "property": "effective masses", "method": {"name": "r²SCAN+rVV10 without spin–orbit coupling or phonons, as the bare bands' conductivity masses, averaged over each edge's carriers at 300 K", "program": "The DFT code and BoltzTraP2 26.3.1"}, "notes": ["A carrier's mass is the harmonic mean over directions.", "The distance to the next band is the least at one k-point, among the states within 0.1 eV of the edge.", "Coordinates of k are in the reciprocal axes of the conventional cell.", "The remaining notes are on the crystal's structure and ground state.", "In a crystal of molecules, the gap in r²SCAN+rVV10 was typically 35 to 45% narrower than by G₀W₀ in our tests."], "values": {"electron_mass_mₑ": 3.2, "electron_masses_by_direction_mₑ": {"along b": 2.0, "normal to the ab plane": 2.9, "along a": 12}, "electron_density_of_states_mass_mₑ": 6.0, "effective_density_of_conduction_states_at_300_K_per_cm3": 3.7e+20, "conduction_bottom_at": "near k = (0.3, 0, −0.09)", "distance_to_the_next_conduction_band_eV": 0.0, "hole_mass_mₑ": 5.3, "hole_masses_by_direction_mₑ": {"at 10° from the normal to the ab plane": 4.2, "along b": 4.3, "at 10° from a": 10}, "hole_density_of_states_mass_mₑ": 6.2, "effective_density_of_valence_states_at_300_K_per_cm3": 3.9e+20, "valence_top_at": "zone-boundary point k = (0.5, 0, 0)", "distance_to_the_next_valence_band_eV": 0.0}, "structure": {"cell": {"a": 3.799, "b": 10.666, "c": 11.152, "beta": 107.19}, "sites": [["C", "4e", 0.0164, 0.1256, 0.3539], ["C", "4e", 0.3164, 0.5106, 0.3014], ["H", "4e", 0.193, 0.1047, 0.5437], ["H", "4e", 0.339, 0.2426, 0.4856], ["H", "4e", 0.3521, 0.6357, 0.7037], ["H", "4e", 0.347, 0.5881, 0.5549], ["N", "4e", 0.1753, 0.5204, 0.174], ["N", "4e", 0.1812, 0.1645, 0.4705], ["N", "4e", 0.2473, 0.599, 0.3743], ["N", "4e", 0.4856, 0.593, 0.6486], ["S", "4e", 0.0169, 0.2073, 0.2179]], "relaxed_in": "r²SCAN+rVV10", "starting_structure": "a measured one from the Crystallography Open Database"}, "ground_state": {"method": "r²SCAN+rVV10", "program": "dft", "energy_above_hull_meV_per_atom": 84, "magnetic_order": "none"}, "notes_on_the_results": {"on_the_method": {"known_error": "We have no test on crystals of molecules or on bands as narrow as its electrons' and holes', whose masses depend strongly on the functional, and whose real carriers often hop as small polarons."}}, "run_times": {"this_property": ["r²SCAN+rVV10 single point with band energies, 7 runs (44 atoms, 24 k-points): from 6 s (bands at 1 k-point) to 45 s (bands at 320 k-points) on 16 vCPUs, summing to 2.3 min.", "BoltzTraP2, band interpolation and Boltzmann transport (44 atoms, 8 bands, 704 irreducible k-points): 25 s on 4 vCPUs (AMD EPYC).", "Together these used 38 vCPU-minutes."]}}